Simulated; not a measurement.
{"formula": "KV6O11", "space_group": "P2_1", "property": "band gap and magnetic moments under pressure", "method": {"name": "r²SCAN+U (U = 1 eV on V), from cells of slightly less and more volume with the shape and atoms relaxed, at 0 K", "program": "dft", "known_error": "In our tests of r²SCAN on nine mostly stiff crystals without moments, the gap's dE/d ln V was on average 1.0 eV from the measured one and its dE/dP 7 meV per GPa, though a soft crystal's error per GPa can be many times that, and those tests say nothing of a magnet's slopes."}, "notes": ["The remaining notes are on the crystal's structure and ground state.", "In our tests on oxides, the gap in r²SCAN with a U missed measured ones by 0.5 eV on average, and was about as often too wide as too narrow.", "r²SCAN+U can choose the wrong magnetic order, or give one to a crystal that really has none.", "With a U, an order of the d orbitals can distort a crystal far more than it really does."], "caution": "Some of these results are doubtful; see the notes after them.", "values": {"gap_slope_with_pressure_meV_per_GPa": null, "gap_slope_with_log_volume_eV": null, "least_direct_gap_slope_with_log_volume_eV": 0.84, "log_moment_slope_with_log_volume": 0.15, "hydrostatic_bulk_modulus_GPa": 177}, "structure": {"cell": {"a": 5.724, "b": 13.165, "c": 5.804, "beta": 119.03}, "sites": [["K", "2a", 0.1682, 0, 0.3344], ["V", "2a", 0.0032, 0.2503, 0.4933], ["V", "2a", 0.0072, 0.7521, 0.0138], ["V", "2a", 0.167, 0.5018, 0.3343], ["V", "2a", 0.486, 0.2505, 0.4914], ["V", "2a", 0.4979, 0.6056, 0.9962], ["V", "2a", 0.4981, 0.8977, 0.9989], ["O", "2a", 0.1509, 0.673, 0.8322], ["O", "2a", 0.1619, 0.3259, 0.8343], ["O", "2a", 0.1624, 0.3399, 0.3161], ["O", "2a", 0.1697, 0.6632, 0.3304], ["O", "2a", 0.1997, 0.0003, 0.8559], ["O", "2a", 0.3225, 0.1733, 0.169], ["O", "2a", 0.325, 0.8262, 0.6435], ["O", "2a", 0.3323, 0.8258, 0.1691], ["O", "2a", 0.3338, 0.172, 0.6564], ["O", "2a", 0.3377, 0.4991, 0.6749], ["O", "2a", 0.3439, 0.5001, 0.1431]], "relaxed_in": "r²SCAN+U (U = 1 eV on V)", "starting_structure": "a calculated one from the Materials Project"}, "ground_state": {"method": "r²SCAN+U", "program": "dft", "energy_above_hull_meV_per_atom": 10, "band_gap_eV": 0.42, "magnetic_order": "ferromagnetic"}, "notes_on_the_results": {"notes": ["With 2% less and more volume (steps of 0.02 in ln V), and the shape and atoms relaxed, in the same magnetic order, the pressure changes by +3.70 and −3.39 GPa, which is a bulk modulus of 177 GPa. Each 1% of volume changes a by 0.26%, b by 0.44% and c by 0.28%, and the angles too.", "The r²SCAN+U gap changes by +5 meV when squeezed and by +13 meV when stretched. Those make no single slope. The squeezed side alone gives a dE/d ln V of −0.26 eV and the stretched side 0.66, and neither counts as a result.", "The least direct gap changes by −13 meV when squeezed and by +21 meV when stretched, so its dE/d ln V is 0.84 eV and its dE/dP is −4.8 meV per GPa. The two sides differ, so that slope is rough.", "The integral of the spin density's size, which is 0.56 μB per atom, changes by −0.33% when squeezed and by +0.28% when stretched, so d ln m/d ln V is 0.15. The net moment doesn't change.", "A slope of under 1 eV in the volume is within the method's error, so even its sign is unsure.", "The remaining notes are on the crystal's structure and ground state.", "The crystal's structure is within 0.1 Å of space group Cmc2_1.", "The crystal's relaxation began in space group P6_3/mmc with 36 atoms in the primitive cell, and didn't keep that symmetry."]}, "run_times": {"this_property": ["r²SCAN+U relaxation in a fixed cell, 9 runs (36 atoms, 120 k-points, spin-polarised): from 2.3 min (1 step) to 12 min (9 steps) on 16 vCPUs, summing to 75 min.", "r²SCAN+U single point with band energies, 3 runs (36 atoms, 120 k-points, spin-polarised): from 1.9 min (bands at 47 k-points) to 2.0 min (bands at 46 k-points) on 16 vCPUs (AMD EPYC), summing to 5.9 min.", "Together these used 22 vCPU-hours."]}}